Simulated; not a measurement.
{"formula": "Sc3Cu8", "space_group": "C2/m", "property": "relaxed structure and formation energy", "method": {"name": "r²SCAN", "program": "dft", "known_error": "On alloys and other crystals with few anions or none in our tests, it missed measured formation enthalpies by 0.05 eV per atom and volumes by 1.5% on average. Its competing phases and elements may have used any of our builds. Put on one zero, their energies agreed within 0.13 meV per atom in nine of ten, but about one magnetic run in fifty ended in another state."}, "notes": ["A learned potential took the relaxation's first steps, and DFT finished it. No distortion of lower symmetry was looked for, except any that an order of spins or orbitals brings, so the crystal may be unstable against one.", "The hull is built from a list of measured and predicted phases of these elements, in the same method. Most of those were relaxed by a learned potential and then loosely by DFT, which in a few left the potential's cell as it was.", "In our tests the cohesive energies of 22 transition metals missed by 0.4 eV per atom on average, and a compound carries its elements' errors in proportion.", "The states at the Fermi level are averaged over about 0.1 eV.", "A label such as Sc1 counts that element's sites, in the structure's order.", "The formation energy is relative to hcp Sc (ferromagnetic in r²SCAN, unlike the real metal; the moments lower that metal by about 40 meV per Sc atom) and fcc Cu.", "Our list of phases has no other structure of this formula, so none was compared."], "structure": {"cell": {"a": 8.512, "b": 3.747, "c": 10.123, "beta": 105.87}, "sites": [["Sc", "2a", 0, 0, 0], ["Sc", "4i", 0.1076, 0, 0.6453], ["Cu", "4i", 0.1643, 0, 0.2707], ["Cu", "4i", 0.2722, 0, 0.9093], ["Cu", "4i", 0.3656, 0, 0.5439], ["Cu", "4i", 0.4498, 0, 0.1771]], "relaxed_in": "r²SCAN", "before_relaxation": {"source": "a calculated one from the Alexandria database", "space_group": "C2/m", "cell": {"a": 8.669, "b": 3.722, "c": 10.304, "beta": 105.21}, "sites": [["Sc", "2a", 0, 0, 0], ["Sc", "4i", 0.1063, 0, 0.6448], ["Cu", "4i", 0.1634, 0, 0.2681], ["Cu", "4i", 0.272, 0, 0.9079], ["Cu", "4i", 0.3655, 0, 0.5451], ["Cu", "4i", 0.4471, 0, 0.1758]]}}, "values": {"formation_energy_eV_per_atom": -0.158, "energy_above_hull_meV_per_atom": 72, "cohesive_energy_eV_per_atom": 4.09, "band_gap_eV": 0.0, "states_at_fermi_level_per_eV_per_atom": 0.45, "unenhanced_sommerfeld_coefficient_mJ_per_K2_per_mol_of_atoms": 1.06, "density_g_per_cm3": 6.88, "volume_Å3_per_atom": 14.12, "magnetic_order": "none", "dimensions_of_bonding": 3, "is_polar": false, "nearest_neighbours_Å": {"Cu–Cu": 2.61, "Sc–Cu": 2.66}, "neighbours": {"Sc1": "12 Cu (4 at 2.67, 6 at 2.71 and 2 at 2.72 Å) [cuboctahedron]", "Sc2": "11 Cu at 2.66 to 2.77 Å and 1 Sc at 3.01 Å [cuboctahedron]", "Cu1": "8 Cu at 2.61 to 2.84 Å and 4 Sc (2 at 2.66, 1 at 2.67 and 1 at 2.71 Å) [cuboctahedron]", "Cu2": "8 Cu at 2.63 to 2.77 Å and 4 Sc (1 at 2.66, 2 at 2.67 and 1 at 2.72 Å) [cuboctahedron]", "Cu3": "5 Sc (1 at 2.67, 2 at 2.73 and 2 at 2.77 Å) and 7 Cu at 2.67 to 2.83 Å [cuboctahedron]", "Cu4": "8 Cu at 2.61 to 2.84 Å and 4 Sc (2 at 2.71 and 2 at 2.73 Å) [cuboctahedron]"}, "lowest_mixture_of_other_formulas": [{"formula": "Sc2Cu7", "space_group": "C2/m", "share_of_atoms": 0.545, "formation_energy_eV_per_atom": -0.219, "structure_is_from": "our own calculations"}, {"formula": "ScCu2", "space_group": "I4/mmm", "share_of_atoms": 0.455, "formation_energy_eV_per_atom": -0.245, "structure_is_from": "the Materials Project"}], "energy_above_that_mixture_meV_per_atom": 72}, "notes_on_the_results": {"notes": ["The relaxed crystal is itself among the listed phases, one from Alexandria.", "No lower state came from starting with parallel or opposed spins."]}, "run_times": {"relaxation_and_ground_state": ["The learned potential PET-MAD, first guess at the structure, which DFT may not use (11 atoms): 12 s on 4 vCPUs (AMD EPYC).", "r²SCAN single point, 4 runs (11 atoms): from 20 s to 33 s (both of those: 240 k-points, light settings) on 4 vCPUs (Intel Xeon), summing to 1.8 min.", "r²SCAN single point, 9 runs: from 11 s (11 atoms, 240 k-points, spin-polarised, light settings) to 36 s (22 atoms, 120 k-points, spin-polarised, light settings) on 16 vCPUs (Intel Xeon), summing to 3.0 min.", "r²SCAN relaxation, 2 runs (11 atoms): 15 s (288 k-points, 5 steps) and 28 s (588 k-points, 4 steps) on 16 vCPUs (Intel Xeon).", "r²SCAN single point with band energies (11 atoms, 405 k-points, bands at 465 k-points): 36 s on 16 vCPUs (Intel Xeon).", "Together these used 78 vCPU-minutes."]}}